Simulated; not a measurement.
{"formula": "Fe2PdPt6", "space_group": "C2/m", "property": "Bader charges", "method": {"name": "r²SCAN, with Bader's analysis of the density", "program": "our DFT code", "known_error": "In our tests on over 100 crystals, our DFT code's and VASP's mean charges of an element differed by 0.01 e in the median, and by about 0.3 e at most, in perchlorates, where our DFT code's match a calculation with all the electrons."}, "notes": ["Sites are numbered by element in the order of the structure's list, and are given only where an element's atoms differ by 0.05 e or more.", "A Bader charge is not an oxidation state: in a salt it's usually smaller, and in an alloy it also counts how the atoms share the space.", "Our own script averages the atoms' charges, and gives any maximum of the density on a bond between two like atoms of a non-metal or metalloid to those atoms.", "Electrons between the atoms, as in an electride, count as an atom's unless the density has a maximum there.", "The values leave out spin–orbit coupling.", "The remaining notes are on the crystal's structure and ground state.", "r²SCAN puts the magnetic metals Cr, Fe and Co too low in energy beside many of their compounds, so one that has been made can seem unstable, most of all where that element is among its competing phases.", "r²SCAN can give a metal moments that are too large, or that the real one lacks, and can choose the wrong order."], "values": {"mean_charges_e": {"Fe": 0.99, "Pd": -0.07, "Pt": -0.32}, "charges_of_unlike_sites_e": {"Pt1": -0.3, "Pt2": -0.26, "Pt3": -0.4}, "mean_basin_volumes_Å3": {"Fe": 9.8, "Pd": 14.3, "Pt": 16.4}}, "structure": {"cell": {"a": 8.677, "b": 3.904, "c": 8.236, "beta": 108.35}, "sites": [["Fe", "4i", 0.3309, 0, 0.7788], ["Pd", "2a", 0, 0, 0], ["Pt", "4i", 0.0037, 0, 0.6718], ["Pt", "4i", 0.3304, 0, 0.4459], ["Pt", "4i", 0.3331, 0, 0.1088]], "relaxed_in": "r²SCAN", "starting_structure": "a calculated one from the Alexandria database"}, "ground_state": {"method": "r²SCAN", "program": "our DFT code", "energy_above_hull_meV_per_atom": 37, "magnetic_order": "ferromagnetic"}, "run_times": {"this_property": ["Our DFT code, r²SCAN single point with Bader charges (9 atoms, 784 k-points, spin-polarised): 63 s on 16 vCPUs (AMD EPYC)."]}}